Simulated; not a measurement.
{"subject": "InP with Be on 1.56% of the In sites (3.1×10²⁰ cm⁻³)", "series": ["Dopants on 1.56% of the In sites of InP (3.1×10²⁰ cm⁻³)", "Be on In in InP"], "host": {"name": "InP", "space_group": "F-43m", "conventional_vectors_ang": {"a": [5.886, 0.0, 0.0], "b": [0.0, 5.886, 0.0], "c": [0.0, 0.0, 5.886]}, "about": "Its lattice was relaxed beforehand in our DFT code, with r²SCAN+rVV10.", "conduction_edge_at": "Γ", "valence_edge_at": "Γ"}, "cell": {"about": "One neutral dopant in a periodic cell with the undoped lattice, so the dopants form an ordered array, all of them substitutional, with no pairs, clusters or compensating defects. It doesn't show whether so much can be dissolved, or how much of it would be active in a real sample. In particular, one neutral dopant can't form a negative DX centre by taking another's electron.", "formula": "In63P64Be", "nearest_dopants_apart_ang": 16.6, "vectors_ang": [[0.0, 11.771, 11.771], [11.771, 0.0, 11.771], [11.771, 11.771, 0.0]]}, "structure": {"method": "r²SCAN in VASP 6.6.1 (our patched build), on a k-mesh of 3×3×3, through Γ, with our own optimiser. PBEsol first relaxed 6 starts with no symmetry in a cell of 64 atoms: the dopant on its site, with its neighbours moved out or in, with a bond broken in either of two ways, and shaken. r²SCAN then relaxed the lowest few there, each with the symmetry that it nearly had, and the best once more with no symmetry and a bond stretched. The lowest, and up to three others that might be lower at this concentration, were then relaxed in this cell. A form with less symmetry is taken only if it's lower by about 0.03 eV. In r²SCAN, a dopant whose valence differs from the replaced atom's began with a moment, and unless one is given lost it, or was lower without it. A hybrid's own relaxation, which wasn't run, might trap a carrier that this leaves free.", "site": "In site, beside 4 P", "point_group": "-43m", "keeps_the_site's_symmetry": true, "dopant's_move_ang": 0.0, "bonds_ang": ["P 2.261", "P 2.261", "P 2.261", "P 2.261"], "the_replaced_atom's_bonds_ang": ["P 2.549", "P 2.549", "P 2.549", "P 2.549"], "atoms_near_the_dopant_ang": ["Be 0.000 0.000 0.000", "P -1.305 -1.305 1.305", "P 1.305 -1.305 -1.305", "P -1.305 1.305 -1.305", "P 1.305 1.305 1.305", "In 2.871 2.871 0.027", "In -2.870 -2.870 0.027", "In 2.871 0.027 2.871", "In -0.027 -2.870 2.871", "In -2.870 0.027 -2.870", "In -0.027 2.871 -2.870", "In 0.027 2.871 2.871", "In -2.870 -0.027 2.871", "In -2.870 2.871 -0.027", "In 0.027 -2.870 -2.870", "In 2.871 -0.027 -2.870", "In 2.871 -2.870 -0.027"]}, "lattice_strain": {"method": "r²SCAN in VASP 6.6.1 (our patched build): the doped cell's stress, less the undoped cell's and corrected for the plane waves' cutoff and the forces left on its atoms, over the host's stiffness. This is the strain that would free the cell, to first order, averaged over the dopant's orientations. It includes the free carriers' own effect. The bands below are at the undoped lattice, and the gap's further change is the undoped host's under this strain, in r²SCAN.", "known_error": "Against measured lattices, for 17 dopants in Si, Ge, diamond, GaAs, GaSb and two oxides, the median error in the strain over the dopants' density was 0.25 Å³, or 9%, with every sign right, which passed our check. In those oxides, Nb's in SrTiO₃ was 1% too large, and Sn's in In₂O₃ 37% too small. It has no layered host.", "mean_linear_strain_percent": -0.252, "linear_strain_over_the_dopants'_density_ang3": -8.21, "gap's_further_change_eV": 0.044}, "bands": {"method": "Each method is a self-consistent run in VASP 6.6.1 (our patched build) on the structure above, with a Gaussian smearing of 0.08 eV and no spin–orbit coupling. Our own script unfolds its orbitals by projecting them on the host's Bloch states. A doped cell's band edge is where most of the weight of the host's edge state has gone, so the dopant's own states may lie in the gap beyond it. Where the dopant splits degenerate states, an edge or valley is the mean of those that fold onto one k-point of the cell. Changes are from the same cell with no dopant, and an edge's own shift is against the mean potential at the cores of the host's atoms beyond the dopant's neighbours. A share on an atom is that of the weight within all the atoms' spheres. Carriers count as free where over half of their orbital (or 35%, if that gives a whole number of them) lies on the host's few states nearest the edge, or nearly all on its nearest dozen, and the edge itself holds some. Two filled orbitals that share one such state evenly count as one. The plane waves reach 330 eV, with the PAW files Be_GW, In_d_GW and P_GW. The undoped host's Fermi surface for that many carriers comes from fine k-meshes of its primitive cell, in the same method, at 0 K, and gives the rigid bands' values. The unfolded band's shift and slope at 4 pairs of k-points then give the values with the dopant, and those with the same carriers in a uniform background in its place. Those points lie away from the array's Bragg planes, on HSE06's surface for the nearest of 0.5, 1, 2 or 3 carriers in the cell. An ordered array also slows an orbital just by mixing in the host's states that it folds nearby, as a random alloy wouldn't. So the slope is divided by that which the same mixture of up to 14 of the nearest would have in the rigid bands. The Fermi level and the edges keep the array's repulsion between those states, except among nearly level ones, whose mean is taken. The optical mass is ne²/ε₀ωp², with ωp unscreened, so a measured plasma edge lies lower by about √ε∞. It has no enhancement by phonons. None of these functionals has the carriers' dynamical screening, which narrows a real doped crystal's gap, and only the hybrid has part of their exchange. The absorption edge is the lowest vertical transition that the carriers don't block, whether or not it's allowed, with no excitons or band tails. The band that holds no carriers is taken to shift as its edge does. The array folds host states near the valence edge onto each other, and the dopant's self-consistent potential mixes them. The scattering potential is the root-mean-square matrix element between those that first become nearly level, about 0.16 eV from the edge and 0.46 Å⁻¹ apart, times the cell's volume. Where a second band is nearly level at the same wavevector, the mean includes the element with it too, which may be zero by symmetry. In the Born approximation the rate of scattering between them goes as its square. It isn't a mobility, and says nothing of scattering between other states. It's left out where the dopant mixes them strongly with further levels.", "known_error": "The masses missed our check against measured plasma energies: for 10 pairs of host and dopant, HSE06's median error was 32%, and the meta-GGAs' 19 to 34%. In HSE06, Mo in In₂O₃ got no mass, and counts as a miss. P in Ge was within 1%, Sn in In₂O₃ about 10% too light, C in GaAs 45% too heavy, and Nb in SrTiO₃ 65% too light. Two labs' masses for Al in ZnO themselves differ by a factor of 1.8. The rise of the absorption edge, or of the Fermi level over the valence edge, missed our check: for 10 donors in oxides and GaN, HSE06's was always above the measured one, by a median of 0.24 eV, or 82%, and the meta-GGAs' by 0.23 to 0.29 eV. It had the right order in 39 of the 41 pairs of one lab's samples that differ by over 0.05 eV. The gap's narrowing by carriers missed our check: for Si in β-Ga₂O₃ and Zn in GaAs, HSE06 gave only about 12% of that inferred from measurements, and the meta-GGAs about 5%. In our tests on F in ZnO and Al in Si, a cutoff of 620 eV with finer grids moved the meta-GGAs' change of gap, Fermi level and mass by at most 1%. For Al in 54 atoms of Si, a finer k-mesh moved HSE06's by 3%, 1% and under 1%. The array's shape matters. For 147 dopants in two shapes of cell, scaled to one concentration, r²SCAN's change of gap differed by a median of 0.012 eV (28% of it), and for one in ten by over 0.04 eV, or more than its own size. Between two shapes of cell, for 120 donors and acceptors in r²SCAN, the dopant's effect on the Fermi level differed by a median of 0.006 eV (2% of its depth), and for one in ten by over 0.04 eV (9%). Its effect on the mass differed by under 4% of the mass for nine in ten. ", "r²SCAN, a meta-GGA": {"k_mesh": "3×3×3, through Γ", "spin": "It was run without spin.", "outcome": "Each dopant gives 1 free hole to the host's valence band, or 3.1×10²⁰ cm⁻³.", "gap_change_eV": 0.004, "conduction_edge": {"shift_eV": 0.025, "weight_kept_percent": 100, "on_the_dopant_percent": 0.3}, "valence_edge": {"shift_eV": 0.02, "weight_kept_percent": 99, "on_the_dopant_percent": 0.2}, "free_holes": {"with_the_dopant": {"fermi_level_below_the_valence_edge_eV": 0.109, "fermi_level_below_the_conduction_edge_eV": 1.19, "absorption_edge's_rise_eV": 0.205, "optical_mass_in_electron_masses": 0.493, "unscreened_plasma_energy_eV": 0.926}, "undoped_in_a_uniform_background": {"gap_change_eV": 0.006, "fermi_level_below_the_valence_edge_eV": 0.112, "absorption_edge's_rise_eV": 0.21, "optical_mass_in_electron_masses": 0.486, "unscreened_plasma_energy_eV": 0.933}, "undoped_with_rigid_bands": {"fermi_level_below_the_valence_edge_eV": 0.112, "absorption_edge's_rise_eV": 0.204, "optical_mass_in_electron_masses": 0.484, "unscreened_plasma_energy_eV": 0.934, "states_at_the_fermi_level_per_eV_cm3": 4.2e+21}, "rigid_bands'_change_with_spin_orbit_coupling": {"fermi_level's_depth_eV": 0.025, "optical_mass_percent": 15}}, "band_at_the_fermi_surface": {"slope_over_the_undoped_band's": 0.98, "at_each_pair_of_k_points": [0.98, 0.98, 0.98, 0.98], "with_only_the_seven_nearest_put_down_to_the_array": 0.98, "with_the_array's_own_slowing": 0.98, "weight_kept_percent": 98, "on_the_dopant_percent": 0.2, "on_the_replaced_atom_when_undoped_percent": 0.4}, "scattering_potential_for_holes_eV_ang3": 16.0}, "TASK, a meta-GGA made for band gaps": {"k_mesh": "3×3×3, through Γ", "spin": "It was run without spin.", "outcome": "Each dopant gives 1 free hole to the host's valence band, or 3.1×10²⁰ cm⁻³.", "gap_change_eV": -0.003, "conduction_edge": {"shift_eV": 0.021, "weight_kept_percent": 100, "on_the_dopant_percent": 0.3}, "valence_edge": {"shift_eV": 0.024, "weight_kept_percent": 99, "on_the_dopant_percent": 0.2}, "free_holes": {"with_the_dopant": {"fermi_level_below_the_valence_edge_eV": 0.113, "fermi_level_below_the_conduction_edge_eV": 1.925, "absorption_edge's_rise_eV": 0.196, "optical_mass_in_electron_masses": 0.485, "unscreened_plasma_energy_eV": 0.934}, "undoped_in_a_uniform_background": {"gap_change_eV": 0.007, "fermi_level_below_the_valence_edge_eV": 0.116, "absorption_edge's_rise_eV": 0.209, "optical_mass_in_electron_masses": 0.477, "unscreened_plasma_energy_eV": 0.941}, "undoped_with_rigid_bands": {"fermi_level_below_the_valence_edge_eV": 0.116, "absorption_edge's_rise_eV": 0.201, "optical_mass_in_electron_masses": 0.476, "unscreened_plasma_energy_eV": 0.943, "states_at_the_fermi_level_per_eV_cm3": 4e+21}}, "band_at_the_fermi_surface": {"slope_over_the_undoped_band's": 0.98, "at_each_pair_of_k_points": [0.98, 0.98, 0.98, 0.98], "with_only_the_seven_nearest_put_down_to_the_array": 0.98, "with_the_array's_own_slowing": 0.98, "weight_kept_percent": 98, "on_the_dopant_percent": 0.2, "on_the_replaced_atom_when_undoped_percent": 0.4}, "scattering_potential_for_holes_eV_ang3": 18.0}, "LAK, a meta-GGA made for gaps and bonding": {"k_mesh": "3×3×3, through Γ", "spin": "It was run without spin.", "outcome": "Each dopant gives 1 free hole to the host's valence band, or 3.1×10²⁰ cm⁻³.", "gap_change_eV": -0.005, "conduction_edge": {"shift_eV": 0.02, "weight_kept_percent": 100, "on_the_dopant_percent": 0.3}, "valence_edge": {"shift_eV": 0.025, "weight_kept_percent": 98, "on_the_dopant_percent": 0.2}, "free_holes": {"with_the_dopant": {"fermi_level_below_the_valence_edge_eV": 0.103, "fermi_level_below_the_conduction_edge_eV": 1.697, "absorption_edge's_rise_eV": 0.179, "optical_mass_in_electron_masses": 0.535, "unscreened_plasma_energy_eV": 0.889}, "undoped_in_a_uniform_background": {"gap_change_eV": 0.005, "fermi_level_below_the_valence_edge_eV": 0.105, "absorption_edge's_rise_eV": 0.192, "optical_mass_in_electron_masses": 0.527, "unscreened_plasma_energy_eV": 0.896}, "undoped_with_rigid_bands": {"fermi_level_below_the_valence_edge_eV": 0.106, "absorption_edge's_rise_eV": 0.187, "optical_mass_in_electron_masses": 0.525, "unscreened_plasma_energy_eV": 0.897, "states_at_the_fermi_level_per_eV_cm3": 4.4e+21}}, "band_at_the_fermi_surface": {"slope_over_the_undoped_band's": 0.98, "at_each_pair_of_k_points": [0.98, 0.98, 0.98, 0.98], "with_only_the_seven_nearest_put_down_to_the_array": 0.98, "with_the_array's_own_slowing": 0.98, "weight_kept_percent": 98, "on_the_dopant_percent": 0.3, "on_the_replaced_atom_when_undoped_percent": 0.4}, "scattering_potential_for_holes_eV_ang3": 19.0}, "no_result": {"HSE06": "It wasn't run in this cell."}, "agreement": "The methods agree on the number of free carriers. At the undoped lattice the gap changes by no more than 0.01 eV in r²SCAN, TASK and LAK. Against the rigid bands', the optical mass changes by no more than 8% in r²SCAN, TASK and LAK."}, "run_times": ["PBEsol relaxation of a doped cell in VASP, 6 runs (64 atoms): 231 to 359 s each on 8 vCPUs (AMD EPYC, Intel Xeon).", "r²SCAN relaxation of a doped cell in VASP, 4 runs (64 to 128 atoms): 895 to 3,832 s each on 32 vCPUs (AMD EPYC, Intel Xeon).", "r²SCAN bands of the doped cell in VASP (128 atoms): 6,674 s on 32 vCPUs (AMD EPYC).", "r²SCAN bands of the undoped cell in VASP (128 atoms): 3,751 s on 32 vCPUs (AMD EPYC).", "r²SCAN bands of the undoped cell with carriers in a uniform background in VASP (128 atoms): 5,843 s on 32 vCPUs (Intel Xeon).", "TASK bands of the doped cell in VASP (128 atoms): 2,954 s on 32 vCPUs (AMD EPYC).", "TASK bands of the undoped cell in VASP (128 atoms): 4,544 s on 32 vCPUs (AMD EPYC).", "TASK bands of the undoped cell with carriers in a uniform background in VASP (128 atoms): 4,039 s on 32 vCPUs (AMD EPYC).", "LAK bands of the doped cell in VASP (128 atoms): 2,394 s on 32 vCPUs (AMD EPYC).", "LAK bands of the undoped cell in VASP (128 atoms): 5,286 s on 32 vCPUs (AMD EPYC).", "LAK bands of the undoped cell with carriers in a uniform background in VASP (128 atoms): 4,326 s on 32 vCPUs (AMD EPYC).", "r²SCAN stress of the doped cell in VASP (128 atoms): 3,258 s on 32 vCPUs (AMD EPYC).", "r²SCAN stress of the undoped cell in VASP (128 atoms): 2,832 s on 32 vCPUs (AMD EPYC)."]}